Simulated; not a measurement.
{"formula": "Cs2UI4Br2", "space_group": "P-1", "property": "magnetic ground state among collinear orders", "method": {"name": "r²SCAN+U (U = 1 eV on uranium)", "program": "dft", "known_error": "On oxides and halides of Ce and uranium we have tested it on only two measured magnets, which are too few to give its error."}, "notes": ["The moments are spins alone, and a site's is that within a sphere whose radius is about 0.4 of its atom's shortest bond.", "The values with spin–orbit coupling rest on a further run, with no atom moved and the spins started along c. All the others leave it out. A small change in an actinide's spin doesn't show that the coupling matters little.", "The moments on uranium are the spins alone, without the orbital moment, which opposes the spin and is usually as large or larger. The real moments on uranium, and their order, may be quite different, or they may vanish.", "In our tests on UO₂, CeO₂ and CeF₃, the gap in r²SCAN+U was about 1 to 3 eV too narrow (against the measured gaps in Chen and Kaltsoyannis, J. Phys. Chem. C 126, 11426, 2022; Lukens et al., Chemical Science, 2023; and Itoh et al., Journal of Luminescence, 2009).", "With spin–orbit coupling a gap in r²SCAN+U is usually too narrow, so it needn't be nearer the real one than the gap without."], "caution": "Some of these results are doubtful; see the notes after them.", "structure": {"cell": {"a": 6.902, "b": 8.14, "c": 8.223, "alpha": 62.86, "beta": 85.55, "gamma": 85.17}, "sites": [["Cs", "2i", 0.2762, 0.3256, 0.3536], ["U", "1a", 0, 0, 0], ["I", "2i", 0.2132, 0.3525, 0.8576], ["I", "2i", 0.2243, 0.83, 0.3522], ["Br", "2i", 0.2788, 0.8591, 0.8337]], "relaxed_in": "r²SCAN+U (U = 1 eV on uranium)", "starting_structure": "a calculated one from the Alexandria database"}, "values": {"magnetic_order": "ferromagnetic", "kind_of_order_is_decided_in_this_method": false, "net_moment_μB_per_formula_unit": 2.0, "magnetisation_T": 0.057, "site_moments_μB": {"U": 1.95, "Br": -0.03}, "with_spin_orbit": {"sizes_of_spin_moments_μB": {"U": 1.84}, "net_spin_moment_μB_per_formula_unit": 1.9}, "without_it_on_the_same_k_points": {"sizes_of_spin_moments_μB": {"U": 1.95}, "net_spin_moment_μB_per_formula_unit": 2.0}, "list_of_orders": [{"order": "spins opposed in all of the U–U pairs at 6.90 Å, all at 8.14 Å and none at 8.22 Å", "energy_meV_per_magnetic_atom": -0.2}, {"order": "spins opposed in all of the U–U pairs at 6.90 Å, all at 8.14 Å and all at 8.22 Å", "energy_meV_per_magnetic_atom": -0.2}, {"order": "spins opposed in none of the U–U pairs at 6.90 Å, all at 8.14 Å and all at 8.22 Å", "energy_meV_per_magnetic_atom": -0.2}, {"order": "spins opposed in none of the U–U pairs at 6.90 Å, all at 8.14 Å and none at 8.22 Å", "energy_meV_per_magnetic_atom": -0.2}, {"order": "parallel spins", "energy_meV_per_magnetic_atom": 0}]}, "ground_state": {"method": "r²SCAN+U", "program": "dft", "energy_above_hull_meV_per_atom": 10}, "notes_on_the_results": {"notes": ["By their coarse meshes of k-points, the list's energies can be several meV off.", "The lowest orders that were compared lie within 1 meV per magnetic atom of each other, so in this method the crystal would order only below about 10 K, if at all, unless other pairs of spins couple more strongly.", "The crystal's relaxation began in space group C2/m with 9 atoms in the primitive cell, and didn't keep that symmetry.", "The magnetic order is undecided, since the lowest states are too close to rank with confidence. One of them has opposed spins and no net moment, and the values are for another.", "No state is clearly lower than this one, of those found from nine collinear starts. The list's distances and energies, per U, are from rougher runs with fewer k-points, on the structure relaxed from parallel spins. With the full k-points, and relaxed only where that promised a gain, the best other state lies 0.2 meV per U lower. That is so slight that parallel spins are shown by convention. The gap depends on the order: in r²SCAN+U and on the same k-points, another state, with opposed spins and no net moment, has a gap that is 0.14 eV wider. The list leaves out further states, from −0.1 up.", "The electrons with a U may settle in several states, and this is the lowest that a search found in this cell. The orbitals with a U have less symmetry than the starting structure, and the atoms were free to follow. An order of f orbitals can distort a crystal far more here than it really does."]}}